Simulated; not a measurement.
{"formula": "TlGaTe2", "space_group": "I4/mcm", "property": "sound speeds, the Debye temperature, and rough estimates of the thermal conductivity", "method": {"name": "Christoffel's equation for sound, starting from the crystal as relaxed in RPBE", "program": "dft", "in_general": "The elastic constants, from strained cells in the ground state's own method, give the speeds and the Debye temperature. Cahill's model gives the conductivity of a glass, and Slack's formula a rough one for the crystal, with no scattering calculated and the anharmonicity guessed from Poisson's ratio. In our test on 51 measured crystals, with r²SCAN's elastic constants, Slack's was typically off by a factor of 2.6, either way. The ground state's own program gives the stresses. Our own scripts fit the elastic constants to them, and apply the published formulas."}, "caution": "Some of these results are doubtful; see the notes after them.", "structure": {"cell": {"a": 8.923, "c": 7.062}, "sites": [["Tl", "4a", 0, 0, 0.25], ["Ga", "4b", 0, 0.5, 0.25], ["Te", "8h", 0.1623, 0.6623, 0]], "relaxed_in": "RPBE", "starting_structure": "a measured one from the Crystallography Open Database"}, "values": {"longitudinal_sound_speed_of_a_polycrystal_in_km/s": null, "shear_sound_speed_of_a_polycrystal_in_km/s": null, "Debye_mean_of_the_sound_speeds_in_km/s": null, "highest_sound_speed_in_any_direction_in_km/s": null, "lowest_sound_speed_in_any_direction_in_km/s": null, "acoustic_impedance_of_a_polycrystal_in_MRayl": null, "Debye_temperature_from_the_elastic_constants_in_K": null, "least_lattice_thermal_conductivity_at_300_K_by_Cahill's_model_in_W/(m_K)": null, "lattice_thermal_conductivity_at_300_K_by_Slack's_formula_in_W/(m_K)": null}, "notes_on_the_results": {"notes": ["Sound, from the elastic constants by the DFT code's RPBE: there are no speeds to give.", "Stiffness: a strain of about 1% moves atoms by up to 0.21 Å, too far for the stresses to be taken as linear in it, so there are no reliable elastic constants. The crystal is very soft along that motion, or unstable. Atoms of the site Tl move furthest, one of them roughly along b, under the strain ε₂ = −1%, ε₅ = +1.5% (x along a and y in the plane of a and b).", "A linear fit to the stresses all the same gives, in GPa, C₁₁ = 30.7, C₁₂ = 21.0, C₁₃ = 6.4, C₃₃ = 48.4, C₄₄ = 4.8, C₆₆ = 7.3 (atoms relaxed under strains of about 1%, x along a and y in the plane of a and b). Hill's mean of those gives a bulk modulus of 19.7 GPa and a shear modulus of 7.3 GPa. These numbers may be far off, and don't count as results."]}, "run_times": {"this_calculation": ["RPBE relaxation in a fixed cell for the elastic constants, 4 runs (8 atoms, 192 k-points): from 9 s to 23 s (both of those: 4 steps) on 16 vCPUs, summing to 58 s."]}}